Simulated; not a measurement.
{"formula": "WNi6Rh2", "space_group": "C2/m", "property": "Bader charges", "method": {"name": "r²SCAN, with Bader's analysis of the density", "program": "our DFT code", "known_error": "In our tests on over 100 crystals, our DFT code's and VASP's mean charges of an element differed by 0.01 e in the median, and by about 0.3 e at most, in perchlorates, where our DFT code's match a calculation with all the electrons."}, "notes": ["Sites are numbered by element in the order of the structure's list, and are given only where an element's atoms differ by 0.05 e or more.", "A Bader charge is not an oxidation state: in a salt it's usually smaller, and in an alloy it also counts how the atoms share the space.", "Our own script averages the atoms' charges, and gives any maximum of the density on a bond between two like atoms of a non-metal or metalloid to those atoms.", "Electrons between the atoms, as in an electride, count as an atom's unless the density has a maximum there.", "The values leave out spin–orbit coupling.", "The remaining notes are on the crystal's structure and ground state.", "r²SCAN can give a metal moments that are too large, or that the real one lacks, and can choose the wrong order."], "structure": {"cell": {"a": 10.881, "b": 3.582, "c": 5.781, "beta": 108.5}, "sites": [["W", "2a", 0, 0, 0], ["Ni", "4i", 0.1185, 0, 0.6801], ["Ni", "4i", 0.226, 0, 0.3324], ["Ni", "4i", 0.3292, 0, 0.998], ["Rh", "4i", 0.4448, 0, 0.6694]], "relaxed_in": "r²SCAN", "starting_structure": "a calculated one from the Alexandria database"}, "values": {"mean_charges_e": {"W": 1.02, "Ni": -0.02, "Rh": -0.44}, "charges_of_unlike_sites_e": {"Ni1": 0.01, "Ni2": -0.02, "Ni3": -0.06}, "mean_basin_volumes_Å3": {"W": 12.8, "Ni": 10.8, "Rh": 14.6}}, "ground_state": {"method": "r²SCAN", "program": "our DFT code", "energy_above_hull_meV_per_atom": 64, "magnetic_order": "ferromagnetic"}, "repeats": [{"of": "Bader's analysis", "report": ["The program critic2 divided VASP's r²SCAN density of our DFT code's structure among the atoms by Bader's method.", "Bader charges, in e, as each element's mean: W +1.02, Ni −0.02 and Rh −0.45.", "Where an element's atoms differ, their charges by site are: Ni1 +0.01, Ni2 −0.01 and Ni3 −0.06."]}], "run_times": {"this_property": ["Our DFT code, r²SCAN single point with Bader charges (9 atoms, 960 k-points, spin-polarised): 86 s on 16 vCPUs (AMD EPYC)."]}}